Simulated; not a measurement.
{"formula": "Cu2CdSnSe2S2", "space_group": "C2", "property": "band gap under pressure", "method": {"name": "r²SCAN, from cells of slightly less and more volume with the shape and atoms relaxed, at 0 K", "program": "dft", "known_error": "In our tests of r²SCAN on nine mostly stiff crystals without moments, the gap's dE/d ln V was on average 1.0 eV from the measured one and its dE/dP 7 meV per GPa, though a soft crystal's error per GPa can be many times that."}, "notes": ["The slopes leave out spin–orbit coupling, which can change them.", "The remaining notes are on the crystal's structure and ground state.", "r²SCAN puts Cu's and Ag's filled d levels too high, so such a compound's gap is typically 0.6 to 1.1 eV too narrow, and can close."], "values": {"gap_slope_with_pressure_meV_per_GPa": 37.4, "gap_slope_with_log_volume_eV": -2.46, "least_direct_gap_slope_with_log_volume_eV": -2.46, "hydrostatic_bulk_modulus_GPa": 65.7}, "structure": {"cell": {"a": 12.514, "b": 5.706, "c": 5.722, "beta": 116.73}, "sites": [["Cu", "4c", 0.2497, 0, 0.7203], ["Cd", "2a", 0, 0.992, 0], ["Sn", "2b", 0, 0.5105, 0.5], ["Se", "4c", 0.143, 0.2598, 0.8858], ["S", "4c", 0.1374, 0.7453, 0.3945]], "relaxed_in": "r²SCAN", "starting_structure": "a calculated one from the Open Quantum Materials Database"}, "ground_state": {"method": "r²SCAN", "program": "dft", "energy_above_hull_meV_per_atom": 16, "band_gap_eV": 0.12, "band_gap_with_spin_orbit_eV": 0.12, "magnetic_order": "none"}, "notes_on_the_results": {"notes": ["With 1% less and more volume (steps of 0.01 in ln V), and the shape and atoms relaxed, the pressure changes by +0.67 and −0.64 GPa, which is a bulk modulus of 65.7 GPa. Each 1% of volume changes a by 0.35%, b by 0.31% and c by 0.33%, and the angles too.", "The r²SCAN gap changes by +25 meV when squeezed and by −24 meV when stretched, so dE/d ln V is −2.46 eV and dE/dP is 37.4 meV per GPa.", "The gap stays direct, so the least direct gap has nearly the same slope."]}, "run_times": {"this_property": ["r²SCAN relaxation in a fixed cell, 7 runs (8 atoms, 200 k-points): from 10 s (1 step) to 24 s (4 steps) on 16 vCPUs (AMD EPYC), summing to 2.2 min.", "r²SCAN single point with band energies, 3 runs (8 atoms): from 14 s (128 k-points, bands at 172 k-points) to 23 s (200 k-points, bands at 320 k-points) on 16 vCPUs (AMD EPYC), summing to 56 s.", "Together these used 50 vCPU-minutes."]}}